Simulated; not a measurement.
{"material": "amorphous In₇₀Sn₂₅Ge₅ oxide", "nominal_atomic_percent": {"Ge": 1.89, "In": 26.42, "O": 62.26, "Sn": 9.43}, "how_its_cells_were_made": "The learned potential PET-MAD-S 1.6 cooled 6 melts of about 98 atoms (starting temperature 3500 to 4100 K) at 77 to 270 K/ps, with its pressure corrected to DFT's, to 45% of their starting temperature, and then to 300 K in a few ps. VASP, in r²SCAN+rVV10 without spin, then relaxed each glass's atoms and volume at 0 K. Springs kept the hot anions from pairing. So fast a quench leaves more disorder than a real glass has, and the composition may really crystallise or unmix.", "cell": "Number 4 of 6. One cell's values scatter about the glass's.", "atoms_in_the_cell": {"Ge": 2, "In": 26, "O": 61, "Sn": 9}, "structure": {"method": "A learned potential's quench, last relaxed in r²SCAN+rVV10 by our DFT code.", "cubic_cell_side_angstrom": 10.939, "positions_angstrom": {"Ge": [[7.86, 8.3, 10.88], [8.02, 10.53, 6.54]], "In": [[7.48, 5.27, 1.53], [5.05, 6.76, 8.93], [5.03, 2.86, 3.76], [0.19, 1.32, 7.77], [6.59, 3.41, 9.22], [10.21, 8.24, 2.31], [2.04, 3.02, 1.69], [5.43, 1.54, 0.82], [2.4, 9.36, 2.76], [2.8, 9.25, 7.49], [7.55, 10.5, 2.8], [3.49, 6.0, 5.7], [8.63, 2.79, 3.88], [5.13, 6.96, 3.12], [9.74, 3.56, 10.45], [10.81, 5.06, 2.6], [6.46, 5.01, 5.69], [8.41, 0.36, 10.1], [10.86, 10.24, 4.91], [5.51, 1.03, 7.07], [0.29, 9.55, 10.28], [8.65, 7.54, 8.05], [3.75, 8.84, 0.02], [3.24, 3.71, 8.31], [0.46, 6.99, 5.22], [1.0, 3.74, 5.25]], "O": [[3.61, 2.7, 0.15], [1.8, 10.31, 5.98], [0.83, 8.56, 3.88], [4.11, 8.42, 2.03], [6.86, 1.69, 10.31], [0.89, 7.56, 9.78], [3.75, 10.56, 3.83], [3.55, 6.64, 10.7], [6.97, 7.47, 9.56], [7.81, 8.76, 6.47], [4.85, 2.35, 8.45], [7.01, 6.2, 3.85], [9.08, 9.26, 3.93], [1.85, 5.16, 9.14], [1.38, 5.43, 4.11], [2.77, 4.19, 6.39], [4.95, 4.73, 9.58], [5.75, 6.28, 1.2], [10.19, 10.05, 1.24], [9.78, 6.69, 3.86], [4.61, 10.08, 6.75], [8.22, 6.2, 6.3], [10.27, 0.17, 9.22], [6.82, 3.2, 4.71], [9.14, 0.89, 3.29], [8.93, 4.21, 2.4], [9.71, 5.79, 8.72], [1.86, 9.35, 0.76], [2.74, 4.99, 1.56], [9.14, 8.81, 9.76], [9.65, 0.17, 6.33], [9.93, 2.97, 8.42], [3.0, 2.43, 3.44], [6.52, 8.81, 3.72], [10.53, 7.93, 7.0], [4.16, 8.58, 8.95], [2.16, 7.27, 6.83], [7.35, 9.89, 0.61], [0.54, 6.8, 1.58], [1.06, 1.81, 5.88], [8.45, 7.32, 1.27], [7.36, 3.92, 7.38], [1.34, 1.29, 0.7], [4.22, 0.02, 10.92], [4.15, 7.84, 4.81], [6.78, 0.09, 5.35], [4.69, 5.06, 4.25], [6.1, 1.04, 2.69], [1.91, 2.15, 8.75], [0.28, 2.89, 2.92], [0.42, 4.37, 0.51], [0.19, 5.26, 6.59], [9.43, 1.75, 0.53], [7.35, 0.26, 8.01], [1.08, 0.23, 3.38], [5.15, 6.0, 7.02], [1.94, 10.37, 9.07], [9.75, 3.5, 5.44], [5.65, 3.61, 1.7], [4.33, 1.75, 5.55], [7.88, 4.46, 10.54]], "Sn": [[4.46, 4.84, 0.6], [2.6, 0.97, 4.85], [9.29, 4.45, 7.16], [0.68, 6.48, 8.11], [2.67, 1.0, 10.16], [8.14, 7.59, 4.7], [1.61, 6.05, 0.07], [5.12, 9.62, 4.91], [10.67, 1.01, 1.93]]}}, "density": {"method": "The volume that VASP's r²SCAN+rVV10 gave after the learned potential's quench.", "known_error": "It was 4% from the measured density (root mean square) in 45 oxide glasses and dense films.", "g_per_cm3": 6.57}, "thermal_conductivity": {"method": "Calculated by the harmonic theory of Allen and Feldman, in r²SCAN+rVV10 without spin, by our plane-wave PAW DFT code. That relaxed the cell's atoms again at its volume, to 0.003 eV/Å, and found its force constants by perturbation theory, at 500 eV and Γ. They were interpolated to 4×4×4 wavevectors, with the long-ranged forces of the Born charges. A mode's diffusivity sums its couplings to the others by the heat flux, and we gave that sum's delta function a Gaussian's standard deviation of 1 meV, which is four spacings of the lower half of the modes. The modes have Bose–Einstein statistics, and the structure is frozen at every temperature. Anharmonicity, the long free paths of sound waves, any electrons' heat and a film's interfaces are left out.", "known_error": "It usually reads low, and it failed its check on films. For about 55 bulk oxide glasses at room temperature, it gave a median 0.8 of the measured value, and 0.65 to 1.1 for eight in ten. About a quarter of those were measured as diffusivities, which we multiplied by our own heat capacities. For 19 oxide and nitride films the median was 0.8 too, but that range was 0.5 to 1.6, and it predicted the changes between one laboratory's films no better than assuming none. In–Zn and In–Ga–Zn oxides read 0.45 to 0.75, and no oxide of Hf or Zr could be checked. Other temperatures are nearly unchecked, and the cold values can be much lower still, as Si₃N₄'s was at 100 K.", "at_300_k_w_per_m_k": 0.758, "along_x_y_and_z_at_300_k_w_per_m_k": [0.777, 0.743, 0.754], "by_temperature_w_per_m_k": {"100 K": 0.445, "150 K": 0.57, "200 K": 0.656, "250 K": 0.716, "300 K": 0.758, "400 K": 0.809, "500 K": 0.837, "600 K": 0.853}}, "dielectric_response": {"method": "Perturbation theory in r²SCAN+rVV10 by our DFT code, on a shifted 2×2×2 mesh, with the ions' part from the harmonic modes at Γ. One soft mode can dominate that part in a cell.", "known_error": "These weren't themselves checked against measurements. In 356 oxide cells both constants were a median 2% above those of a method in VASP, whose static constant erred by about 25% against measured oxides. That one was 1.6 to 1.8 times too high for five of nine films with much La or Zr, and only 0.4 to 0.6 of the four highest measured constants, those of Nb₂O₅, SrTa₂O₆, LaLuO₃ and a bismuth borate.", "electronic_dielectric_constant": 4.32, "static_dielectric_constant": 14.8, "mean_born_charges_e": {"Ge": 3.28, "In": 3.29, "O": -2.1, "Sn": 3.96}}, "notes_on_the_results": {"remarks": ["2 of the 6 melts showed Bragg peaks at first, and ended amorphous only when cooled again, faster."]}, "run_times": ["r²SCAN+rVV10 relaxation, perturbation theory with a field and Allen–Feldman sums in our DFT code (98 atoms): 648 s on 16 vCPUs (AMD EPYC)."]}